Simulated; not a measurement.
{"formula": "LiGaS2", "space_group": "Pna2_1", "property": "relaxed structure and ground state", "method": {"name": "rev-vdW-DF2", "program": "VASP 6.6.1", "in_general": "The crystal is relaxed with density functional theory in VASP, a plane-wave PAW code, using rev-vdW-DF2, a nonlocal van der Waals functional, with spin. DFT starts from a learned potential's guess (PET-MAD or PET-OMat) where that lies near the starting structure, and from the starting structure too where the guess goes far. A few collinear magnetic orders are tried wherever a moment survives, and the relaxation keeps the starting symmetry unless such an order lowers it. All this is at 0 K, for perfectly ordered crystals, without zero-point energy, spin–orbit coupling or a Hubbard U. VASP gives the energies, forces and stresses, and our own optimiser moves the atoms and the cell, with the stress corrected for the finite cutoff."}, "structure": {"cell": {"a": 6.55, "b": 7.852, "c": 6.261}, "sites": [["Li", "4a", 0.0855, 0.1224, 0], ["Ga", "4a", 0.0742, 0.626, 0.0033], ["S", "4a", 0.0689, 0.6189, 0.3717], ["S", "4a", 0.0924, 0.1336, 0.386]], "relaxed_in": "rev-vdW-DF2", "starting_structure": "a measured one from the Crystallography Open Database", "before_relaxation": {"space_group": "Pna2_1", "cell": {"a": 6.513, "b": 7.863, "c": 6.218}, "sites": [["Li", "4a", 0.083, 0.123, 0], ["Ga", "4a", 0.0735, 0.626, 0.0068], ["S", "4a", 0.0662, 0.6164, 0.3734], ["S", "4a", 0.0944, 0.1367, 0.392]]}}, "values": {"volume_Å3_per_atom": 20.12, "density_g_per_cm3": 2.9, "formation_energy_eV_per_atom": -1.079, "band_gap_eV": 2.91, "least_direct_gap_eV": 2.91, "magnetic_order": "none"}, "measured": ["Measured at an unlisted temperature: a = 6.513 Å, b = 7.863 Å and c = 6.218 Å (Isaenko et al., Crystal Research and Technology 38, 379, 2003; COD 1531588). The relaxed volume is 1.1% larger. In the measured cell, the relaxed fractional coordinates put every atom within 0.04 Å of its measured place."], "notes_on_the_results": {"notes": ["Relaxed LiGaS₂: space group Pna2_1, 16 atoms in the primitive cell, 20.12 Å³ per atom, 2.90 g/cm³", "Neighbours: Li has 4 S at 2.40 to 2.43 Å [LiS₄ tetrahedron, angles 107 to 113°]. Ga has 4 S (1 at 2.29, 2 at 2.30 and 1 at 2.31 Å) [GaS₄ tetrahedron]. S1 has 2 Ga at 2.29 and 2.31 Å and 2 Li at 2.40 and 2.41 Å. S2 has 2 Ga at 2.30 Å and 2 Li at 2.42 and 2.43 Å. The shortest Li–Ga distance is 3.75 Å, Ga–Ga 3.81 Å and Li–Li 3.84 Å.", "Formation energy: −1.079 eV per atom, from bcc Li (space group Im-3m), α-Ga (space group Cmce) and orthorhombic S₈ (space group Fddd).", "Magnetism: no moments survive from a start with parallel spins.", "Band gap (rev-vdW-DF2): 2.91 eV, direct, at Γ."]}, "run_times": {"this_calculation": ["VASP, rev-vdW-DF2 single point, 2 runs (16 atoms): 34 s (3×3×3 k-mesh, spin-polarised, light settings) and 51 s (72 k-points) on 32 vCPUs.", "The learned potential PET-OMat, finite-difference Hessian to precondition DFT's relaxation (16 atoms): 13 s on 4 vCPUs (AMD EPYC).", "VASP, rev-vdW-DF2 relaxation (16 atoms, 3×3×3 k-mesh, 3 steps): 71 s on 32 vCPUs (Intel Xeon).", "VASP, rev-vdW-DF2 single point with band energies (16 atoms, 36 k-points, bands at 59 k-points): 79 s on 32 vCPUs (AMD EPYC).", "Together these used 2.1 vCPU-hours."]}}